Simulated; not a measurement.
{"formula": "Au3NbTe4", "space_group": "P-43m", "property": "point defect", "of": {"defect": "Te vacancy"}, "method": {"name": "HSE06 supercell at one k-point, with the atoms held where r²SCAN+rVV10 left them after a search in PBEsol, and corrected for its size", "program": "VASP 6.6.1, with our DFT code for the band gap and the permittivities, and pydefect 0.10.1 for the correction", "known_error": "Seven anion vacancies' levels were 0.5 eV from measured ones on average."}, "notes": ["Charges from +2 to −4 were calculated, in a supercell of 48 atoms whose images lie 10.8 Å apart. There, at one mean-value k-point, away from Γ, VASP relaxed 18 defect structures with PBEsol, and then, with r²SCAN+rVV10, the best at each charge that the defect held. A relaxation stops, often at its first step in the second functional, once it is predicted to gain under 4 meV more in the first or 8 meV in the second, and that gain is counted. One that runs out of steps may have up to 50 meV left. The size correction (after Kumagai and Oba) uses a static permittivity of 11.1.", "Only the nearest neighbours are listed, so longer bonds may be left out.", "The remaining notes are on the crystal's structure and ground state.", "Without spin–orbit coupling, a narrow gap in r²SCAN+rVV10 of a compound of Sb, Te, Hg or Tl can be too wide as well as too narrow."], "caution": "Some of these results are doubtful; see the notes after them.", "values": {"host_band_gap_eV": 1.57, "stable_charges": [0, -1, -2], "transition_levels": [{"charges": "0/-1", "above_valence_band_eV": 1.01, "below_conduction_band_eV": 0.56}, {"charges": "-1/-2", "above_valence_band_eV": 1.4, "below_conduction_band_eV": 0.18}]}, "structure": {"cell": {"a": 6.209}, "sites": [["Au", "3c", 0, 0.5, 0.5], ["Nb", "1b", 0.5, 0.5, 0.5], ["Te", "4e", 0.2462, 0.2462, 0.2462]], "relaxed_in": "r²SCAN+rVV10", "starting_structure": "a calculated one from the Alexandria database"}, "ground_state": {"method": "r²SCAN+rVV10", "program": "our DFT code", "energy_above_hull_meV_per_atom": 1, "magnetic_order": "none"}, "notes_on_the_results": {"notes": ["VASP then ran HSE06 on five of the defect's structures and on the perfect cell, with the atoms held. Those are the states that were stable in r²SCAN or might become so, and the hybrid hasn't tested any other charge. The valence-band top is the perfect cell's highest level, moved by r²SCAN's step from its k-point to the true top, and the gap of 1.6 eV is HSE06's by our DFT code. These values leave out spin–orbit coupling, which narrows the ground state's gap by 0.09 eV.", "As the Fermi level rises through the gap, the defect's charge goes from 0 to −1, then −2. (0/−1) lies 1.01 eV above the valence-band top and 0.56 eV below the conduction-band bottom. (−1/−2) lies 1.40 eV above the valence-band top and 0.18 eV below the conduction-band bottom. No positive state was found to be stable in the gap (though the crossing (+1/0) lies only 0.10 eV inside the valence band).", "Counting from the valence-band top, the study from r²SCAN+rVV10's energies, in the same gap, has (0/−1) at 0.92 eV; (−1/−2) at 1.24 eV.", "At a charge of 0, one Au atom nearby moves 1.1 Å towards the site, and then has 1 Nb at 2.75 Å, 2 Au at 2.86 Å and 3 Te at 2.90 to 3.21 Å, while 2 other Au atoms move 0.7 Å towards the site. At a charge of −1, with one unpaired electron and 42% of the atoms' spin on one Nb, one Au atom nearby moves 1.1 Å towards the site, and then has 1 Nb at 2.79 Å, 2 Au at 2.84 Å and 3 Te at 2.93 to 3.20 Å, while 2 other Au atoms move 0.7 Å towards the site. At a charge of −2, its 3 nearest Au (at first 2.70 Å away) move about 0.8 Å inwards, and its nearest Nb (at first 2.73 Å away) moves about 0.05 Å outwards.", "That near the conduction-band bottom, and at so high a charge, (−1/−2) may not lie in the gap at all, given the error of the correction for the cell's size."]}, "run_times": {"this_property": ["Our DFT code, r²SCAN single point, 2 runs (8 atoms): 8 s (54 k-points) and 11 s (256 k-points) on 4 vCPUs (AMD EPYC).", "Our DFT code, r²SCAN single point with band energies, 2 runs (8 atoms, 54 k-points): 11 s (bands at 14 k-points) and 13 s (bands at 19 k-points) on 4 vCPUs (AMD EPYC).", "Our DFT code, HSE06 single point with band energies (8 atoms, 54 k-points, bands at 4 k-points): 65 s on 16 vCPUs (AMD EPYC).", "Our DFT code, r²SCAN single point with band energies (8 atoms, 5×5×5 k-mesh, bands at 4 k-points): 12 s on 4 vCPUs (AMD EPYC).", "Our DFT code, r²SCAN DFPT Γ-point phonons, permittivity and Born charges with their ground state (8 atoms, 5×5×5 k-mesh, further k-points of its own for the field's response): 48 s on 16 vCPUs (AMD EPYC).", "pydefect, finite-size charge corrections, 27 runs: 2 to 3 s each on 4 vCPUs, summing to 63 s.", "Its runs, timed or not, include those on the perfect crystal, and the semilocal search for the defect's structures."]}}